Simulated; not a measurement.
{"formula": "Pd2InBi", "space_group": "Pbcm", "property": "orbital make-up of the electronic states", "method": {"name": "r²SCAN, with Löwdin's projections of the states", "program": "our DFT code", "known_error": "In our tests on 61 crystals, our DFT code and VASP agreed within 0.05 eV on a centre and 1 point on a share nine times in ten, but another choice of orbitals often changes a share by 10 to 60% of itself, and typically moves a centre by 0.1 eV, or by 0.3 for an early metal's d and 0.7 for a metal's p."}, "notes": ["Our DFT code projects the states on free atoms' orbitals, made orthogonal by Löwdin's method, and our own script averages over energy, so counts and shares are approximate.", "A shell's centre is the mean energy of the middle 80% of its filled states, over all its element's atoms, and its marks are the means around their 10% and 90% points. Its count includes its share of the bonds, so a formally empty shell has one too.", "Energies are from the Fermi level, and states are counted down to −12 eV, or −17 for In 5s, In 5p, Bi 6s and Bi 6p. A shell may have gaps between its marks, so its centre is a mean and needn't be a level. Weight in a distant band can pull a mark far out, and the centre too.", "Densities of states are of both spins, and are converged to about 5%, except beside narrow peaks and in dips. Those at the Fermi level are averaged over about 0.1 eV, so beside a steep edge they take in its tail.", "The rest of the states lies in shells that aren't named, such as most elements' outer s, or in no orbital, as between the atoms. Most metals' empty p shells aren't projected on, so their neighbours' counts and shares take in part of that weight.", "These states are calculated without spin–orbit coupling, which would split Bi 6p and In 5p."], "values": {"filled_shells": {"Pd 4d": {"electrons_per_atom": 9.3, "centre_eV": -3.18, "lower_mark_eV": -4.6, "upper_mark_eV": -1.9}, "In 5s": {"electrons_per_atom": 1.3, "centre_eV": -5.54, "lower_mark_eV": -7.3, "upper_mark_eV": -1.5}, "In 5p": {"electrons_per_atom": 1.8, "centre_eV": -3.02, "lower_mark_eV": -6.6, "upper_mark_eV": -0.5}, "Bi 6s": {"electrons_per_atom": 1.8, "centre_eV": -11.04, "lower_mark_eV": -12.2, "upper_mark_eV": -4.4}, "Bi 6p": {"electrons_per_atom": 3.1, "centre_eV": -3.23, "lower_mark_eV": -5.5, "upper_mark_eV": -0.5}}, "states_at_the_fermi_level_per_eV_per_atom": 0.39, "mean_states_per_eV_per_atom_in_ranges_from_the_fermi_level": {"−1.5 to 0 eV": 0.43, "−0.3 to 0 eV": 0.4, "0 to 0.3 eV": 0.43, "0 to 1.5 eV": 0.37}, "shares_at_the_fermi_level_percent": {"Bi 6p": 33, "Pd 4d": 27, "In 5p": 24, "In 5s": 5, "Bi 6s": 3, "the rest": 7}, "states_at_the_fermi_level_per_eV_per_atom_of_its_element": {"Pd 4d": 0.21, "In 5s": 0.083, "In 5p": 0.38, "Bi 6s": 0.052, "Bi 6p": 0.51}}, "structure": {"cell": {"a": 8.451, "b": 7.124, "c": 5.662}, "sites": [["Pd", "4c", 0.1132, 0.25, 0], ["Pd", "4c", 0.6309, 0.25, 0], ["In", "4d", 0.1259, 0.5866, 0.25], ["Bi", "4d", 0.3694, 0.088, 0.25]], "relaxed_in": "r²SCAN", "starting_structure": "a calculated one from the Alexandria database"}, "ground_state": {"method": "r²SCAN", "program": "our DFT code", "energy_above_hull_meV_per_atom": 51, "magnetic_order": "none"}, "notes_on_the_results": {"notes": ["Within 1.5 eV of the Fermi level the density of states, per eV and atom and averaged over about 0.1 eV, is highest (0.49) at −1.00 eV. Within 1.5 eV of the Fermi level it is lowest (0.29) at +1.15 eV."]}, "run_times": {"this_property": ["Our DFT code, r²SCAN single point with density of states (16 atoms, 175 k-points, 864-point k-mesh for the density of states): 94 s on 16 vCPUs (Intel Xeon)."]}}